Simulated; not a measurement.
{"step": "Rh(acac)* + O* → Rh(CH3C(O)CHC(CH2)O)* + OH*", "abbreviations": {"acac": "acetylacetonate, C5H7O2"}, "face": "Rh(100)", "about": "Part of a network of reactions for the thermal atomic layer deposition of Rh on itself. The slab was cut from the crystal at rev-vdW-DF2's lattice (a = 3.811 Å), and is 7.6 Å thick, with its lowest 60% of atoms held. In rev-vdW-DF2 its surface energy is 14% above that of the lowest face that was tried, (111). In rev-vdW-DF2's tests of this slab with Cl, CO and an adatom, a finer k-mesh than the energies' moved an energy of adsorption by up to 0.01 eV (0.6%), a wider cell (where the site was the same) by 0.007 eV (0.4%), and more held layers by 0.02 eV (1.1%), where the percentages are of those energies' mean size.", "method": "Plane-wave PAW DFT in our DFT code. rev-vdW-DF2 made the structures and vibrations, from starts that learned potentials proposed, and r²SCAN+rVV10, optB88-vdW and RPBE are single points on those structures. optB88-vdW is close kin to rev-vdW-DF2, so their agreement shows little, and RPBE has no dispersion, so it binds large fragments too weakly. A star marks what is adsorbed. Each fragment is alone in its cell on a clean face, where a film that grows is crowded and rough. Energies are electronic, with no zero-point energy unless they say so. The slab is Rh80, with its lowest 48 atoms held, in a cell of 1.16 nm² by 25 Å, with a dipole correction. Its k-mesh is 2×2 shifted for structures and 3×3 for energies, which are extrapolated from a Gaussian smearing of 0.2 eV. Each energy had a search for lower electronic states. rev-vdW-DF2's also tested for a magnet, and the other methods have spin only where it found one. Wavenumbers are with the slab held still, so by the reduced mass the stretch of a bond to one of its atoms is too low, by up to about half where that atom is much the lighter. Reactants and products are each at their lowest found, and apart, from runs that aren't among those timed here. Atoms count as bonded within 1.22 times the sum of their covalent radii plus 0.1 Å, and hollows of different stacking aren't told apart.", "search": "The learned potential PET-MAD began 18 scans and 40 guesses with the bonds half made, and refined the lowest, which it also tried at 24 other places. Another learned potential climbed from 32 copies of the lowest tops. DFT tried 3 of the lowest paths, and a lower one may exist. Moves between sites and conformers are taken to be faster than the step. One calculator jumped between all these structures, which is the likely cause of any warning on its trajectory's energy.", "known_errors": ["Against 15 barriers of small molecules on Ru, Rh, Ir and NiAl, derived from measurements (three are those of functionals that match molecular beams, one of them RPBE), the mean absolute error was 0.41 eV (46% of the mean size) in rev-vdW-DF2, 0.50 (55%) in r²SCAN+rVV10, 0.35 (39%) in optB88-vdW and 0.16 (18%) in RPBE. On average rev-vdW-DF2 put the 7 from the gas 0.56 eV (77%) too low, the 5 splittings on the surface 0.29 eV (31%) too low and the 3 recombinations 0.28 eV (22%) too high. In rev-vdW-DF2, 29 differences between them of over 0.2 eV (0.87 on average) were 58% off, and 86% had the right sign. So rev-vdW-DF2 missed our pass mark (0.2 eV and 25%, with differences under 50% off and 85% right in sign). RPBE met it. Trends between faces are barely tested. No measured case had a halogen, a precursor or a large ligand, or was on Mo or a silicide.", "In all 26 whole reactions that were checked against tabulated enthalpies (of metal halides, carbonyls and RuO₄), all four methods put the way from the gaseous precursor to the film too far uphill, by a mean 1.6 to 1.9 eV a molecule (47% to 57% of the mean size). Their spread doesn't show this error, and how it's shared among the steps is unknown.", "A random 162 steps were searched again on PET-MAD alone, about three times as hard and from another seed. In rev-vdW-DF2 its top was over 0.1 eV lower (about 14% of a typical barrier) in 24, and that much higher in 11. Only 10 of the lower ones were converged saddles that lead to the products, and those were at most 0.5 eV lower.", "As a test of the program alone, VASP made r²SCAN+rVV10 single points on the same structures for 1099 steps of smaller fragments without spin. Its barriers differed from our DFT code's by a mean 0.004 eV (0.6% of their mean size), and by at most 0.03."], "outcome": "The top is a saddle that was converged on DFT's forces, with a negative curvature along its mode. DFT relaxations from its two sides gave the structures before and after it. Those could stop at 0.05 eV/Å, so either may be a shelf and no true minimum.", "top_above_the_reactants_eV": {"rev-vdW-DF2": 1.09, "r²SCAN+rVV10": 1.18, "optB88-vdW": 1.12, "RPBE": 1.05, "range": "0.13 eV, 12% of their mean size (0.09 eV without RPBE)"}, "reaction_energy_eV": {"rev-vdW-DF2": -0.42, "r²SCAN+rVV10": -0.43, "optB88-vdW": -0.4, "RPBE": -0.41, "range": "0.03 eV, 7% of their mean size (0.03 eV without RPBE)", "signs": "agree"}, "rates": {"about": "By transition-state theory, at kT/h over the highest in free energy of the top and the two sides, with no tunnelling, diffusion or count of equivalent paths. Where two fragments meet, a constant is per site, and is to be multiplied by both coverages. The adsorbate's atoms vibrate harmonically on a rigid slab, with imaginary modes and those under 50 cm⁻¹ raised to that, which understates the entropy of what is loosely bound.", "°C": [200, 300, 400], "forward": {"rev-vdW-DF2_zero_point_change_to_the_top_eV": -0.11, "rev-vdW-DF2_prefactor_over_the_top_at_300_°C_per_s": "3.8e+12", "log10_rate_constant_per_s": {"rev-vdW-DF2": [2.2, 4.0, 5.3], "r²SCAN+rVV10": [1.2, 3.2, 4.7], "optB88-vdW": [1.9, 3.8, 5.1], "RPBE": [2.5, 4.3, 5.6], "range": [1.3, 1.1, 0.9], "range_without_RPBE": [1.0, 0.8, 0.6]}}, "backward": {"rev-vdW-DF2_zero_point_change_to_the_top_eV": -0.14, "rev-vdW-DF2_prefactor_over_the_top_at_300_°C_per_s": "1.0e+13", "log10_rate_constant_per_s": {"rev-vdW-DF2": [-1.7, 0.9, 2.8], "r²SCAN+rVV10": [-2.7, 0.1, 2.1], "optB88-vdW": [-1.7, 0.9, 2.8], "RPBE": [-1.2, 1.3, 3.1], "range": [1.5, 1.2, 1.0], "range_without_RPBE": [1.0, 0.8, 0.7]}}}, "in_rev-vdW-DF2": {"apart": {"Rh(acac)*": "Rh to 4 Rh; C to 1 Rh (×3); O to 1 Rh", "O*": "O to 4 Rh", "Rh(CH3C(O)CHC(CH2)O)*": "Rh to 4 Rh; C to 1 Rh (×4); O to 1 Rh", "OH*": "O to 2 Rh"}, "along_the_path": {"before": {"eV_against_the_top_on_the_structures_mesh": -0.63, "parting_C2–H4_Å": 1.1, "forming_H4–O16_Å": 3.23, "bonded": "Rh to 4 Rh; C to 1 Rh (×2); O to 1 Rh; O to 2 Rh"}, "top": {"eV_against_the_top_on_the_structures_mesh": 0.0, "parting_C2–H4_Å": 1.4, "forming_H4–O16_Å": 1.4, "bonded": "Rh to 4 Rh; C to 1 Rh (×3); H to 1 Rh; O to 1 Rh; O to 2 Rh"}, "after": {"eV_against_the_top_on_the_structures_mesh": -0.97, "parting_C2–H4_Å": 2.42, "forming_H4–O16_Å": 0.98, "bonded": "Rh to 4 Rh; C to 1 Rh (×3); O to 1 Rh; O to 2 Rh"}}, "at_the_top": {"bonds_to_the_slab_Å": {"Rh1–Rh(s)": [2.48, 2.55, 2.55, 2.62], "C2–Rh(s)": [2.26], "H4–Rh(s)": [2.0], "C6–Rh(s)": [2.17], "O7–Rh(s)": [2.11], "C8–Rh(s)": [2.23], "O16–Rh(s)": [1.95, 1.98]}, "own_bonds_Å": {"C2–H4": 1.4, "C2–C6": 1.47, "Rh1–O7": 2.2, "C6–O7": 1.35, "C6–C8": 1.48, "C8–C10": 1.46, "C10–C11": 1.51, "Rh1–O15": 2.1, "C10–O15": 1.27}, "bader_charge_e": -0.89, "bader_charges_e": {"Rh1": 0.38, "C2": -0.18, "C6": 0.54, "O7": -0.99, "C8": -0.12, "C10": 0.8, "C11": 0.01, "O15": -1.08, "O16": -0.82}, "work_function_eV": {"clean": 5.37, "with_it": 4.71}, "d_band_centre_of_the_bonded_atoms_when_clean_eV": -1.69, "largest_move_of_a_slab_atom_Å": 0.19, "wavenumbers_cm-1": "1404i 70 84 94 112 121 150 170 172 219 237 255 267 312 327 378 400 426 489 518 553 579 616 635 754 806 856 899 944 981 995 1115 1136 1182 1242 1291 1335 1356 1390 1400 1420 1453 2938 2971 2976 3002 3033 3062", "structure_Å": "Rh1 0.00 0.00 1.69; C2 1.80 4.04 2.42; H3 1.38 4.85 3.03; H4 2.32 5.04 1.58; H5 2.74 3.64 2.82; C6 0.84 2.99 2.07; O7 1.31 1.72 2.10; C8 -0.62 3.27 2.17; H9 -0.82 4.29 2.52; C10 -1.53 2.31 2.78; C11 -2.82 2.83 3.37; H12 -3.05 3.85 3.03; H13 -3.65 2.16 3.11; H14 -2.72 2.84 4.47; O15 -1.32 1.07 2.94; O16 2.80 6.35 1.44; Rh(s) -1.25 -1.51 0.06; Rh(s) -1.31 1.18 -0.06; Rh(s) 1.42 -1.47 0.06; Rh(s) 1.58 1.19 0.08; Rh(s) 1.45 3.89 0.19; Rh(s) -1.26 3.85 0.11; Rh(s) 1.40 6.64 0.07; Rh(s) 4.20 6.57 0.10"}}, "run_times": ["a search for a fragment's poses with the learned potential PET-MAD (95 atoms): 1,344 s on 16 vCPUs (Intel Xeon).", "a search for a step's saddles with the learned potential PET-MAD (96 atoms): 1,654 s on 16 vCPUs (Intel Xeon).", "rev-vdW-DF2 search for a saddle and its ends in our DFT code, with the learned potential PET-MAD choosing the steps, 2 runs (96 atoms): 2,500 to 3,615 s each on 16 vCPUs (Intel Xeon).", "rev-vdW-DF2 relaxation of a slab in our DFT code (80 atoms): 67 s on 16 vCPUs (Intel Xeon).", "rev-vdW-DF2 single point on a slab in our DFT code, with a search for lower electronic states, 3 runs (80 to 96 atoms): 36 to 618 s each on 16 vCPUs (AMD EPYC, Intel Xeon).", "r²SCAN+rVV10 single point on a slab in our DFT code, with a search for lower electronic states, 2 runs (80 to 96 atoms): 157 to 513 s each on 16 vCPUs (AMD EPYC, Intel Xeon).", "optB88-vdW single point on a slab in our DFT code, with a search for lower electronic states, 2 runs (80 to 96 atoms): 69 to 129 s each on 16 vCPUs (AMD EPYC, Intel Xeon).", "RPBE single point on a slab in our DFT code, with a search for lower electronic states, 2 runs (80 to 96 atoms): 129 to 153 s each on 16 vCPUs (Intel Xeon).", "searches for saddles and their ends with a learned potential, and not DFT (96 atoms): 21 s on one shared H100.", "rev-vdW-DF2 force constants of an adsorbate by finite differences in our DFT code, 3 runs (96 atoms): 603 to 1,518 s each on 16 vCPUs (AMD EPYC, Intel Xeon)."]}